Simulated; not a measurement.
{"formula": "MnFe2", "space_group": "I4/mmm", "property": "altermagnetism and spin splitting", "method": {"name": "r²SCAN", "program": "dft", "known_error": "Its classing of a given order agreed with a second analysis for all 137 antiferromagnets in our tests, so it is as sure as the calculated order and structure."}, "notes": ["These values belong to the calculated collinear order, which may well not be the real one, and another order would have others.", "The remaining notes are on the crystal's structure and ground state.", "r²SCAN puts the magnetic metals Cr, Fe and Co too low in energy beside many of their compounds, so one that has been made can seem unstable, most of all where that element is among its competing phases.", "r²SCAN can give a metal moments that are too large, or that the real one lacks, and can choose the wrong order.", "r²SCAN's large moments on Mn made several metals' volumes over 5% too large in our tests."], "caution": "The crystal's structure or ground state is in some doubt; see the notes after the results.", "structure": {"cell": {"a": 2.94, "c": 8.5}, "sites": [["Mn", "2a", 0, 0, 0], ["Fe", "4e", 0, 0, 0.3272]], "relaxed_in": "r²SCAN", "starting_structure": "a calculated one from the Alexandria database"}, "values": {"is_altermagnet": false, "largest_spin_moment_within_a_sphere_μB": 3.25}, "ground_state": {"method": "r²SCAN", "program": "dft", "energy_above_hull_meV_per_atom": 101, "magnetic_order": "antiferromagnetic"}, "notes_on_the_results": {"notes": ["In the calculated order, spins are parallel out to 2.46 Å, and opposed in half of the Fe–Mn pairs at 2.55 Å and in half at 2.78 Å. The real crystal's pattern can be another.", "It isn't an altermagnet, since a translation takes one spin's atoms to the other's, which makes the two spins' bands the same at every k-point. None of the orders that were searched is one.", "The remaining notes are on the crystal's structure and ground state.", "The crystal's relaxation began in space group Cmcm with 6 atoms in the primitive cell, and ended within 0.03 Å of the higher symmetry of space group I4/mmm.", "Against the structure on which the magnetic orders were first compared, the lowest one's relaxation strains the crystal by up to 3.1% and shifts atoms by up to 0.09 Å."]}}